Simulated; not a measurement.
{"fragment": "Mo(HCl)(NH2)Cl3", "formula": "MoH3NCl4", "face": "β-Mo₂N(001)", "about": "Part of a network of reactions for the thermal atomic layer deposition of Mo2N on itself. The slab was cut from the crystal at rev-vdW-DF2's lattice (a = 4.244, c = 7.987 Å), and is 10.3 Å thick, with its lowest 67% of atoms held and Mo and N outermost. In rev-vdW-DF2 it had the lowest surface energy of 12 endings with the film's own formula, of 8 low-index faces that aren't polar, each in its smallest cell. In rev-vdW-DF2's tests of this slab with Cl, CO and an adatom, a finer k-mesh than the energies' moved an energy of adsorption by up to 0.03 eV (1.3%), a wider cell (where the site was the same) by 0.01 eV (0.4%), and more held layers by 0.01 eV (0.6%), where the percentages are of those energies' mean size. In rev-vdW-DF2 3.5% of the bulk crystal's phonon modes are imaginary, down to 125i cm⁻¹, so it may distort, though this slab didn't. By that functional's static energies this ending would take up more N wherever the film is stable, so a lone fragment here binds to a face that would probably be partly covered. Vibrations are taken on a rigid slab, so by the reduced mass the stretch of a bond to one of its N, other than H's, can be a quarter or more too low. The film is taken to be this form of the crystal, though it may grow in another, or be amorphous.", "method": "Plane-wave PAW DFT. rev-vdW-DF2 made the structures and vibrations, from starts that learned potentials proposed, and r²SCAN+rVV10, optB88-vdW and RPBE are single points on those structures. optB88-vdW is close kin to rev-vdW-DF2, so their agreement shows little, and RPBE has no dispersion, so it binds large fragments too weakly. A star marks what is adsorbed. Each fragment is alone in its cell on a clean face, where a film that grows is crowded and rough. Energies are electronic, with no zero-point energy unless they say so. The slab is Mo72N36, with its lowest 72 atoms held, in a cell of 1.08 nm² by 27.5 Å, with a dipole correction. Its k-mesh is 2×2 shifted for structures and 3×3 shifted for energies, which are extrapolated from a Gaussian smearing of 0.2 eV. Each energy had a search for lower electronic states. rev-vdW-DF2's also tested for a magnet, and the other methods have spin only where it found one. Free molecules and solids were relaxed in rev-vdW-DF2 too, in cells and meshes of their own, and each method has one cutoff for them and the slab. Atoms count as bonded within 1.22 times the sum of their covalent radii plus 0.1 Å, and hollows of different stacking aren't told apart. Wavenumbers are with the slab held still, so by the reduced mass the stretch of a bond to one of its atoms is too low, by up to about half where that atom is much the lighter.", "search": "The learned potential PET-MAD relaxed 112 starts, which were made by docking it at random sites. It then tried 96 changes to the lowest. Another learned potential relaxed 144 more starts. DFT relaxed 2 of the proposed structures.", "known_errors": ["Against 9 binding energies of H, O and small molecules on Ru, Rh and Ir, derived from measurements, the mean absolute error was 0.33 eV (29% of the mean size) in rev-vdW-DF2, 0.49 (43%) in r²SCAN+rVV10, 0.33 (29%) in optB88-vdW and 0.29 (25%) in RPBE. In rev-vdW-DF2, all of them were too strong. RPBE's error is mostly that of NH₃ and two alkanes, which it binds too weakly or not at all. In rev-vdW-DF2, 7 differences between them of over 0.2 eV (0.61 on average) were 25% off, and 100% had the right sign. So rev-vdW-DF2 missed our pass mark (0.2 eV and 25%, with differences under 50% off and 85% right in sign). Trends between faces are barely tested. No measured case had a halogen, a precursor or a large ligand, or was on Mo or a compound.", "In all 26 whole reactions that were checked against tabulated enthalpies (of metal halides, carbonyls and RuO₄), all four methods put the way from the gaseous precursor to the film too far uphill, by a mean 1.6 to 1.9 eV a molecule (47% to 57% of the mean size). Their spread doesn't show this error, and how it's shared among the steps is unknown.", "A random 75 early fragments were searched again, about three times as hard and from another seed. In rev-vdW-DF2 that found a state over 0.1 eV lower (3% of a mean formation energy) in 6 of them, by at most 0.8 eV. The larger ones among them had had about 50 to 65 starts on PET-MAD, where later ones have 112."], "first_starts_that_became_something_else_on_PET-MAD": {"Mo(NH2)Cl4* + H*": 34, "Mo(NH2)Cl3* + Cl* + H*": 22, "Mo(NH3)Cl4*": 13, "Mo(NH2)Cl3* + HCl*": 7, "others": 6}, "formation_energy_eV": {"reaction": "Mo(solid) + 4 HCl(g) + NH3(g) → Mo(HCl)(NH2)Cl3* + 2 H2(g)", "rev-vdW-DF2": -6.33, "r²SCAN+rVV10": -7.14, "optB88-vdW": -6.62, "RPBE": -3.99, "range": "3.15 eV, 52% of their mean size (0.81 eV without RPBE)", "signs": "agree"}, "in_rev-vdW-DF2": {"bonded": "Mo to 4 Mo; Cl to 1 Mo (×3); N to 1 Mo", "bonds_to_the_slab_Å": {"Mo1–Mo(s)": [2.85, 2.86, 2.9, 2.93], "Cl4–Mo(s)": [2.47], "Cl5–Mo(s)": [2.48], "Cl6–Mo(s)": [2.47], "N7–Mo(s)": [2.13]}, "own_bonds_Å": {"Mo1–Cl2": 2.75, "Cl2–H3": 1.3, "Mo1–Cl4": 2.46, "Mo1–Cl5": 2.46, "Mo1–Cl6": 2.45, "Mo1–N7": 2.09, "N7–H8": 1.03, "N7–H9": 1.03}, "bader_charge_e": -1.09, "bader_charges_e": {"Mo1": 1.06, "Cl2": -0.26, "H3": 0.31, "Cl4": -0.58, "Cl5": -0.6, "Cl6": -0.58, "N7": -1.14, "H8": 0.35, "H9": 0.35}, "work_function_eV": {"clean": 4.15, "with_it": 3.7}, "d_band_centre_of_the_bonded_atoms_when_clean_eV": -0.3, "moment_of_the_cell_μB": 0.69, "largest_move_of_a_slab_atom_Å": 0.12, "wavenumbers_cm-1": "57 57 87 91 99 111 142 144 179 190 211 213 218 221 256 280 287 380 426 522 644 767 773 1489 2728 3309 3388", "poses_and_their_eV_above_it_on_the_structures_mesh": [["Mo to 4 Mo; Cl to 1 Mo (×3); N to 1 Mo", 0.0], ["Mo to 4 Mo; Cl to 1 Mo (×3); N to 1 Mo", 0.04]], "structure_Å": "Mo1 0.00 0.00 1.78; Cl2 -0.09 -0.08 4.53; H3 0.89 -0.92 4.59; Cl4 1.72 1.70 2.19; Cl5 1.67 -1.75 2.24; Cl6 -1.73 1.68 2.23; N7 -1.48 -1.47 1.90; H8 -1.21 -2.37 2.31; H9 -2.38 -1.18 2.31; Mo(s) 1.50 1.48 -0.25; Mo(s) -1.47 -1.47 -0.24; Mo(s) -1.45 1.44 -0.21; Mo(s) 1.44 -1.47 -0.21"}, "doubts": ["Some of these results are doubtful; see the notes after them."], "notes_on_the_results": {"doubts": ["It has a moment in r²SCAN+rVV10 that differs from rev-vdW-DF2's by over 2 μB, so that energy may include the slab's own magnetism."]}, "run_times": ["a search for a fragment's poses with the learned potential PET-MAD (117 atoms): 872 s on 16 vCPUs (AMD EPYC).", "relaxations with a learned potential, and not DFT (117 atoms): 45 s on one shared H100.", "rev-vdW-DF2 relaxation of a slab, 3 runs (108 to 117 atoms): 56 to 508 s each on 16 vCPUs (AMD EPYC, Intel Xeon).", "rev-vdW-DF2 single point on a slab, with a search for lower electronic states, 2 runs (108 atoms): 31 to 1,487 s each on 16 vCPUs (AMD EPYC, Intel Xeon).", "r²SCAN+rVV10 single point on a slab, with a search for lower electronic states (108 atoms): 227 s on 16 vCPUs (AMD EPYC).", "optB88-vdW single point on a slab, with a search for lower electronic states (108 atoms): 95 s on 16 vCPUs (Intel Xeon).", "RPBE single point on a slab, with a search for lower electronic states (108 atoms): 122 s on 16 vCPUs (Intel Xeon).", "rev-vdW-DF2 single point on a slab, with a search for lower electronic states (117 atoms): 279 s on 32 vCPUs (Intel Xeon).", "rev-vdW-DF2 force constants of an adsorbate by finite differences in the DFT code, 2 runs (117 atoms): 1,427 to 1,501 s each on 16 vCPUs (AMD EPYC).", "r²SCAN+rVV10 single point on a slab, with a search for lower electronic states (117 atoms): 1,832 s on 32 vCPUs (Intel Xeon).", "optB88-vdW single point on a slab, with a search for lower electronic states (117 atoms): 208 s on 32 vCPUs (AMD EPYC).", "RPBE single point on a slab, with a search for lower electronic states (117 atoms): 259 s on 32 vCPUs (AMD EPYC)."]}